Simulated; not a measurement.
{"reaction": "CoCl2(OMe2) → CoCl2 + Me2O", "what": "Loss of OMe2 from dichloro(dimethyl ether)cobalt as a neutral molecule, in the gas", "ligands": {"OMe2": "dimethyl ether"}, "about": "Each species is calculated as one uncharged molecule in vacuum, in its lowest form found, whatever its form in a real solid, liquid or vapour. Molecules are chosen to fill series, and some have never been made.", "series": ["Loss of OMe2 from MCl2(OMe2) as a neutral molecule, in the gas", "Loss of L from CoCl2L as a neutral molecule, in the gas"], "method": {"program": "The DFT code, in Gaussian basis sets, with all electrons and scalar relativity (X2C).", "structures": "Shapes, conformers and spins were searched with the learned potential OrbMol-v2. The lowest few of each spin were then relaxed in PBE0-D3(BJ), which also gave the harmonic vibrations. That used x2c-TZVPPall on C and H, and the energies' basis on other atoms.", "energies": "Single points on those structures, each with a search for lower electronic states, in x2c-TZVPPall (quadruple zeta from K on) with added diffuse functions, and with no counterpoise correction. Open shells are unrestricted, and so is a singlet where that lowers it. Each species has the spin that is lowest in ωB97M-V, which is the main method. ωB97M(2) is a double hybrid. Its second-order term can fail badly for a partly filled d shell, above all in the first row.", "CCSD(T)": "On restricted Hartree–Fock orbitals, in x2c-TZVPPall, plus MP2's change on going to x2c-QZVPPall with added diffuse functions. Hf to Hg instead have cc-pwCVTZ-PP and cc-pwCVQZ-PP, with core potentials. The valence is correlated, with any shells just under it, and the rest is frozen. It isn't extrapolated to a complete basis.", "thermal_terms": "An ideal gas at 1 bar, of rigid rotors with PBE0-D3(BJ)'s unscaled harmonic vibrations. The entropy of modes under about 100 cm⁻¹ is damped by Grimme's formula. Only one conformer counts, so entropies and free energies of floppy molecules are rough. All the methods share these terms, and the spin–orbit shift.", "charges_and_bond_orders": "Intrinsic charges and spin populations come from the DFT code's own form of intrinsic atomic orbitals, and bond orders are Wiberg–Mayer indices in similar orbitals.", "spin_orbit_coupling": "Only degenerate radicals' first-order lowering is counted, from their PBE0 orbitals, or for a free atom from the DFT code's built-in PBE atom."}, "check_against_measurements": "On 25 measured binding enthalpies of neutral ligands (mostly CO on transition metals, and amines and ethers on group 13), ωB97M-V is off by a mean of 13 kJ/mol (12%), and misses the marks that were set beforehand. Its changes between like molecules are 52% off, and 23 of the 27 clear ones have the right sign. The other methods' mean errors are PBE0-D3(BJ) 14% (a miss), r²SCAN-D4 17% (a miss), ωB97M(2) 27% (a miss), CCSD(T) 9.9% on 18. CCSD(T)'s leaves out 2 cases with a free Cu atom or opposed spins, withheld by a rule made after this check showed that such values can be far off.", "check_of_the_search": "Of 139 random reactions that were searched again, with 2.5 times the effort and other random starts, 0 of 263 species and 2 of 32 saddles came out over 4 kJ/mol lower. The largest fall in a barrier was 41 kJ/mol (13%). The reaction enthalpies moved by a mean of 0.1 kJ/mol (0.04%). That leaves out 1 whose repeat hadn't ended.", "products_less_reactants": {"enthalpy_at_298_K_kJ_per_mol": {"ωB97M-V": 78.3, "PBE0-D3(BJ)": 76.0, "r²SCAN-D4": 73.9, "ωB97M(2)": 79.0, "CCSD(T)": 88.2}, "agreement": "The 5 values agree on its sign. They span 14 kJ/mol, or 18% of ωB97M-V's.", "its_parts_kJ_per_mol": {"ωB97M-V electronic energy": 89.5, "spin–orbit shift": -6.2, "PBE0-D3(BJ) zero-point energy": -5.5, "heating to 298 K": 0.5}, "PBE0-D3(BJ)_entropy_at_298_K_J_per_mol_K": 125, "ωB97M-V_Gibbs_energy_at_1_bar_kJ_per_mol": {"298 K": 41, "500 K": 14, "700 K": -13}, "D3(BJ)_dispersion's_part_of_PBE0's_value_kJ_per_mol": 11.2}, "the_broken_bond_in_PBE0-D3(BJ)": {"ligand": "OMe2", "distances_Å": {"Co–O": 2.037}, "bond_order": 0.21, "relaxed_force_constant_N_per_m": 92, "ligand's_intrinsic_charge_e": 0.08, "ligand's_Bader_charge_e": 0.07, "electronic_energy_to_part_the_unrelaxed_fragments_kJ_per_mol": 107, "their_relaxation_afterwards_kJ_per_mol": {"the rest": -16, "the ligand": -3}}, "ceilings_on_the_rate": {"method": "A rough ceiling, as no path was searched: the equilibrium constant, times the rate at which the two products would rejoin if every collision of hard spheres 5 Å across did so, and at most kT/h. A barrier to rejoining, a change of spin or the need to line up makes the real rate lower, perhaps by powers of ten. It's the forward rate alone, in the high-pressure limit, so a small molecule at a reactor's pressure can be far slower, and a surface far faster. The rates aren't checked against measurements, and an error of 10 kJ/mol changes one 8-fold at 300 °C. The methods share their entropies, whose error can be tenfold too, and isn't in the spread.", "200 °C": {"log10_of_the_rate_per_s": {"ωB97M-V": 7.9, "PBE0-D3(BJ)": 8.1, "r²SCAN-D4": 8.4, "ωB97M(2)": 7.8, "CCSD(T)": 6.8}, "spread_across_methods_in_powers_of_ten": 1.6, "in_ωB97M-V": {"set_by": "the products' parting", "ΔH_kJ_per_mol": 77, "log10_of_the_prefactor_of_exp(−ΔH/RT)_per_s": 16.4}}, "300 °C": {"log10_of_the_rate_per_s": {"ωB97M-V": 9.4, "PBE0-D3(BJ)": 9.6, "r²SCAN-D4": 9.8, "ωB97M(2)": 9.3, "CCSD(T)": 8.5}, "spread_across_methods_in_powers_of_ten": 1.3, "in_ωB97M-V": {"set_by": "the products' parting", "ΔH_kJ_per_mol": 76, "log10_of_the_prefactor_of_exp(−ΔH/RT)_per_s": 16.4}}, "400 °C": {"log10_of_the_rate_per_s": {"ωB97M-V": 10.5, "PBE0-D3(BJ)": 10.6, "r²SCAN-D4": 10.8, "ωB97M(2)": 10.4, "CCSD(T)": 9.7}, "spread_across_methods_in_powers_of_ten": 1.1, "in_ωB97M-V": {"set_by": "the products' parting", "ΔH_kJ_per_mol": 76, "log10_of_the_prefactor_of_exp(−ΔH/RT)_per_s": 16.3}}}, "species": [{"species": "CoCl2(OMe2)", "name": "dichloro(dimethyl ether)cobalt", "formula": "C2H6Cl2CoO", "spin": "quartet", "⟨S²⟩_in_ωB97M-V": 3.758, "spins_tried": ["doublet", "quartet"], "starts_relaxed": {"by the learned potential": 46, "by DFT, until clearly higher": 2}, "in_PBE0-D3(BJ)": {"bonds_to_the_centre": [{"ligand": "Cl", "count": 2, "distances_Å": {"Co–Cl": 2.151}, "bond_order": 0.55, "relaxed_force_constant_N_per_m": 204, "ligand's_intrinsic_charge_e": -0.66}, {"ligand": "OMe2", "count": 1, "distances_Å": {"Co–O": 2.037}, "bond_order": 0.21, "relaxed_force_constant_N_per_m": 92, "ligand's_intrinsic_charge_e": 0.08}], "angles_degrees": {"Cl–Co–Cl": [151], "Cl–Co–O": [103, 106]}, "centre's_charge_e": {"intrinsic": 1.22, "Bader": 1.22}, "centre's_intrinsic_spin_population": 2.75, "dipole_moment_D": 5.77, "highest_filled_level_eV": -7.7, "orbital_gap_eV": 4.92, "zero_point_energy_kJ_per_mol": 221.3, "entropy_at_298_K_J_per_mol_K": 426, "strongest_harmonic_infrared_bands_[cm⁻¹,km/mol]": [[452, 132], [943, 106], [1108, 71], [1188, 44], [3043, 79]], "atoms_Å": "Co 0.000 0.000 0.000; Cl 1.136 0.315 1.800; Cl -1.869 -0.232 -1.022; C 1.152 -0.133 -2.820; O 1.449 -0.121 -1.427; C 2.789 -0.511 -1.144; H 0.112 0.160 -2.935; H 1.298 -1.139 -3.222; H 1.808 0.571 -3.336; H 2.954 -1.539 -1.477; H 2.928 -0.433 -0.069; H 3.478 0.160 -1.661"}}, {"species": "CoCl2", "name": "cobalt dichloride", "formula": "Cl2Co", "spin": "quartet", "⟨S²⟩_in_ωB97M-V": 3.762, "spins_tried": ["doublet", "quartet"], "starts_relaxed": {"by the learned potential": 14, "by DFT, until clearly higher": 7}, "in_PBE0-D3(BJ)": {"bonds_to_the_centre": [{"ligand": "Cl", "count": 2, "distances_Å": {"Co–Cl": 2.078}, "bond_order": 0.7, "relaxed_force_constant_N_per_m": 259, "ligand's_intrinsic_charge_e": -0.57}], "angles_degrees": {"Cl–Co–Cl": [180]}, "centre's_charge_e": {"intrinsic": 1.14, "Bader": 1.13}, "centre's_intrinsic_spin_population": 2.72, "dipole_moment_D": 0.0, "highest_filled_level_eV": -8.91, "orbital_gap_eV": 5.1, "zero_point_energy_kJ_per_mol": 6.2, "entropy_at_298_K_J_per_mol_K": 286, "strongest_harmonic_infrared_bands_[cm⁻¹,km/mol]": [[517, 136]], "atoms_Å": "Co 0.000 0.000 0.000; Cl 1.914 -0.269 0.765; Cl -1.914 0.269 -0.765"}}, {"species": "Me2O", "name": "dimethyl ether", "formula": "C2H6O", "smiles": "COC", "spin": "singlet"}], "run_times": ["search over shapes, conformers and spins, with the learned potential OrbMol-v2, 3 runs (3 to 12 atoms): 10 to 83 s each on 4 vCPUs (AMD EPYC).", "PBE0-D3(BJ) relaxations and vibrations, in the DFT code, 3 runs (3 to 12 atoms): 11 to 777 s each on 4 vCPUs (AMD EPYC).", "single points in four functionals, with PBE0's charges and bond orders, in the DFT code, 3 runs (3 to 12 atoms): 22 to 400 s each on 4 vCPUs (AMD EPYC).", "CCSD(T) in a triple-zeta basis, and MP2 in a quadruple-zeta one, in the DFT code (12 atoms): 3,009 s on 16 vCPUs (AMD EPYC).", "CCSD(T) in a triple-zeta basis, and MP2 in a quadruple-zeta one, in the DFT code (3 atoms): 91 s on 4 vCPUs (AMD EPYC).", "CCSD(T) in a triple-zeta basis, and MP2 in a quadruple-zeta one, in the DFT code (9 atoms): 9 s on 8 vCPUs (AMD EPYC).", "PBE0-D3(BJ) single points of the two unrelaxed fragments, in the DFT code (3 atoms): 18 s on 4 vCPUs (AMD EPYC)."]}